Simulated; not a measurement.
{"formula": "Cs2SnI4Br2", "space_group": "C2/m", "property": "band gap", "method": {"name": "HSE06, without phonons or spin–orbit coupling, but for the values that name the coupling", "program": "dft", "known_error": "In our tests on 31 oxides and halides of Zn, Cd, Ga, In, Ge, Sn or Sb, HSE06's gap was nearly always narrower than the measured one, by 0.55 eV on average."}, "notes": ["The change that spin–orbit coupling makes to the gap is from HSE06 made self-consistent with it."], "structure": {"cell": {"a": 13.805, "b": 8.098, "c": 8.124, "beta": 126.07}, "sites": [["Cs", "4i", 0.2497, 0, 0.7597], ["Sn", "2a", 0, 0, 0], ["I", "8j", 0.0076, 0.2497, 0.2567], ["Br", "4i", 0.2372, 0, 0.2238]], "relaxed_in": "r²SCAN+rVV10", "starting_structure": "a calculated one from the Alexandria database"}, "values": {"band_gap_eV": 1.02, "gap_type": "direct", "valence_top_at": "Γ", "conduction_bottom_at": "Γ", "least_direct_gap_eV": 1.02, "band_gap_with_spin_orbit_eV": 0.96, "least_direct_gap_with_spin_orbit_eV": 0.96}, "measured": ["Measured on Cs2SnI4Br2 (alloy, Fm-3m): band gap 1.4 eV (film, from diffuse reflectance spectra).", "Measured on Cs2SnI4Br2 (alloy, Fm-3m): optical gap 1.4 eV (film, UV-vis-NIR absorption edge)."], "ground_state": {"method": "r²SCAN+rVV10", "program": "dft", "energy_above_hull_meV_per_atom": 9, "band_gap_eV": 0.49, "band_gap_with_spin_orbit_eV": 0.46, "magnetic_order": "none"}, "notes_on_the_results": {"notes": ["The coupling changes the ground state's gap by at most a third, and on average narrows its direct gaps by under a third of the least one, so the bands are taken not to be inverted by it."]}, "run_times": {"this_property": ["HSE06 single point with band energies, 3 runs (9 atoms): from 6 s (2×2×2 k-mesh, bands at 1 k-point) to 36 s (48 k-points, bands at 4 k-points) on 16 vCPUs, summing to 68 s.", "HSE06+SOC single point (9 atoms, 3×3×3 k-mesh): 2.4 min on 16 vCPUs (Intel Xeon).", "Together these used 56 vCPU-minutes."]}}